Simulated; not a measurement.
{"film": "amorphous In₂O₃", "defect": "one added H", "method": "Plane-wave PAW DFT in VASP 6.6.1, with the potentials In_d, Ga_d_GW, Zn, O and H, at 450 eV, in a periodic amorphous cell of about 72 metal atoms, made self-consistent at the one k-point (¼, ¼, ¼). Each run begins with a rough one in PBEsol, which in a charged cell gives a BRMIX warning, as it starts from neutral atoms. Every run is a single point at a structure that r²SCAN relaxed in our DFT code, in a cell that a learned potential had quenched. A defect's structure is a minimum from a search about one site. It needn't be the lowest there, nor its charge the stable one. The cell has one defect for about 100 O, and a uniform background cancels any charge. Its O are matched to the perfect film's by the least movement, which also names any vacant site, and a distance from the defect is from the nearest of that site and its H. r²SCAN and LAK are meta-GGAs, and HSE06 is a screened hybrid. A shift is a core electron's binding energy, as XPS sees it, less its element's mean in the perfect cell. An initial-state shift has no hole, and is that of the depth of r²SCAN's 1s level, for the metals too. A shift with the hole comes from the cost in total energy of taking an electron from one atom's O 1s, In 3d, Ga 2p or Zn 2p shell and out of the cell, while the valence electrons relax, without spin, and the atoms and the other core electrons are held. That cost less the 1s level's depth is set against its mean over eight O, or two atoms of that metal, drawn at random from the perfect cell, and the difference is added to the initial-state shift. A defect's cell is aligned with the perfect one on the levels of the half of the atoms that lie furthest from the defect. The atoms described are any hydroxyl's O, the nearest metal to any H on metal and, where electrons are trapped, the nearby metal or pair of metals whose spheres gain most s electrons in r²SCAN. Beside an H, those must also match the metals that hold the electrons in our DFT code. If that leaves no O or no metal, the most changed one is added, which is that within 4 Å whose 1s level the defect moves most, up or down. In, Ga and Zn count as bonded to O within 2.65, 2.35 and 2.5 Å, and to H within 2.45, 2.2 and 2.25, and H to O within 1.3.", "film's_making": "The film is modelled by 7 cubic, periodic and stoichiometric cells of 180 atoms, with no surface and no hydrogen of their own. A learned potential cooled each from a melt, at 30 K/ps from 1,900 to 700 K, at no pressure. Most compositions were cooled more slowly, but those like this one then tend to crystallise. 5 more of this film's cells were dropped for beginning to crystallise. r²SCAN relaxed the cells to zero pressure, though a cube keeps a shear stress of about 1 GPa, and aged them: it put a vacancy (neutral, and +2) or a proton at each O, or a hydride beside each metal atom, relaxed, undid that and relaxed again, and kept any form that was over 0.04 eV lower with no O–O or metal–metal bond. A wider search can still find lower ones. A sputtered or ALD film isn't made so, and its structure may differ.", "known_errors": "An initial-state shift can have the wrong sign beside a defect: in our first 450 or so defects, r²SCAN's hole added 0.4 to 1.0 eV at a hydroxyl, and took 0.3 to 1.0 eV from a metal with trapped electrons, 0.2 ± 0.1 from a hydride's metal and 0.1 ± 0.2 from an O beside a vacancy. Beside a charged defect that was alone, with no free carriers, the shifts would be roughly 0.2 eV higher for each positive charge and lower for each negative one, which can be 100% of them, and that isn't added. The few drawn atoms leave the zero of the shifts with a hole unsure by about 0.04 eV, or 8% of a shift of 0.5 eV. In five defects' cells, a cutoff of 600 eV or four k-points moved r²SCAN's shifts by at most 0.01 eV, or 2% of their mean size. Between gases, such shifts were within about 5% of those of PySCF with all electrons, though each metal had only two or three gases. No larger cell was tried, and no second code has repeated a film.", "lab_check": "Against hydroxyls' measured O 1s shifts in eight crystalline hydroxides and oxyhydroxides, r²SCAN's were 14% (0.16 eV) off on average, mostly too small, which passes our bar of 25%. LAK's and HSE06's were 12% off. In amorphous InGaZnO₄, ZnGa₂O₄ and ZnAl₂O₄, seven separations of O 1s from a metal's line, less the same in that metal's own oxide, were 92% (0.23 eV) off in r²SCAN, which misses that bar, though the sources themselves scatter by 0.1 to 0.3 eV. The shifts of metal–metal bonds in GaSe and InSe had the right sign and were 33% too small, but are too few for a test. No shift at a vacancy or a hydride was checked.", "series": "XPS shifts: added H atoms in amorphous In₂O₃", "cell": {"name": "cell 4, site 104", "atoms_with_no_defect": "In72 O108", "side_Å": 13.44, "film's_density_g/cm³": 6.77}, "charge": "−1", "hydrogen_is": "a hydroxyl", "atoms_within_4_Å_of_the_defect_or_described_below,_by_their_numbers_in_this_cell,_xyz_in_Å": "H 180: 0.00 0.00 0.00; O 147: 0.90 -0.32 0.26; O 159: -1.54 0.53 -0.72; In 25: 1.12 -1.36 2.27; In 63: 2.14 -1.64 -1.05; In 53: 2.62 1.12 0.58; In 10: -2.43 -1.39 -0.95; In 34: -0.75 1.65 -2.39; O 104: -0.42 -0.10 2.98; O 88: -2.29 -1.77 1.21; In 66: -2.35 2.12 0.41; O 139: -0.83 3.15 -0.79; O 163: 1.62 2.59 1.66; O 119: 2.25 2.48 -1.15; O 86: 3.44 -0.02 -1.02; O 173: 1.80 -0.91 -3.06; In 48: 0.32 1.89 3.13; O 90: 2.58 -2.48 0.91; O 145: -1.46 2.58 2.24; O 76: -1.52 -0.04 -3.47; O 103: 2.95 -0.22 2.39; O 82: 0.14 -3.18 2.08; O 112: 1.14 -3.43 -1.38; In 42: -2.60 -0.50 2.85", "about_this_form": ["In r²SCAN this form's highest filled level lies over the conduction edge or within 0.3 eV of it, so in a larger cell the band may take its electrons.", "Its H is bonded as at charge +1, and metals nearby trap the two further electrons. Except in Ga-rich films with no In, such forms nearly always lie over their site's form at +1 in HSE06, even with the Fermi level at the conduction edge.", "The film doesn't go back once this defect is undone, so its changes include a lasting rearrangement."], "atoms": [{"line": "O 1s of atom 147", "is": "a hydroxyl's O", "neighbours_(and_how_many_O_each_metal_has)": "In at 2.24 Å (6 O), In at 2.26 Å (6 O), In at 2.27 Å (6 O); H at 0.996 Å", "from_the_defect_Å": 1.0, "in_the_perfect_film": "In at 2.12 Å (6 O), In at 2.12 Å (6 O), In at 2.13 Å (6 O)", "moved_from_there_Å": 0.12, "initial-state_shift_in_r²SCAN_eV": 1.14, "of_which_the_change_from_the_perfect_film_eV": 1.34, "shift_with_the_hole_eV": {"r²SCAN": 1.76, "LAK": 1.93, "HSE06": 1.77}}, {"line": "In 3d of atom 10", "is": "a metal with a share of the trapped electrons", "neighbours": "O at 2.13, 2.16 and 2.19 Å; nearest metal In at 3.18 Å", "from_the_defect_Å": 2.95, "in_the_perfect_film": "O at 2.05, 2.09, 2.13, 2.19 and 2.44 Å; nearest metal In at 3.25 Å", "moved_from_there_Å": 0.37, "s_electrons_gained_in_r²SCAN": 0.15, "initial-state_shift_in_r²SCAN_eV": 0.26, "of_which_the_change_from_the_perfect_film_eV": 0.14, "shift_with_the_hole_eV": {"r²SCAN": -0.56, "LAK": -0.6, "HSE06": -0.65}}], "other_atoms_within_4_Å": {"columns": "the atom (and its neighbours), its distance from the defect in Å, its initial-state shift in r²SCAN, and the change in that from the perfect film, in eV", "rows": ["O 159 (In3) 1.78 0.05 0.17", "In 25 (6 O) 2.87 0.25 0.13", "In 63 (6 O) 2.90 0.02 0.13", "In 53 (6 O) 2.90 0.14 0.21", "In 34 (5 O) 3.00 0.13 -0.19", "O 104 (In4) 3.01 0.06 -0.23", "O 88 (In3) 3.13 -0.49 -0.23", "In 66 (5 O) 3.20 -0.06 0.04", "O 139 (In4) 3.35 0.18 -0.13", "O 163 (In4) 3.48 0.37 0.04", "O 119 (In4) 3.53 -0.17 0.01", "O 86 (In4) 3.58 0.40 0.18", "O 173 (In4) 3.66 0.23 0.18", "In 48 (5 O) 3.67 0.05 -0.09", "O 90 (In4) 3.69 0.38 0.23", "O 145 (In3) 3.72 -0.20 -0.02", "O 76 (In3) 3.79 -0.27 0.19", "O 103 (In4) 3.80 0.57 0.20", "O 82 (In4) 3.80 0.32 -0.10", "O 112 (In4) 3.87 0.38 0.02", "In 42 (6 O) 3.89 -0.17 -0.27"]}, "initial-state_shifts_in_r²SCAN_of_the_cell's_107_O_other_than_a_hydroxyl's": {"mean_change_from_the_perfect_film_of_the_14_within_4_Å_eV": 0.04, "greatest_eV": {"here": 0.74, "at_the_same_sites_in_the_perfect_film": 0.6}, "number_over_+0.8_eV": {"here": 0, "at_the_same_sites_in_the_perfect_film": 0}}, "rough_addition_to_the_shifts_beside_the_defect_if_it_were_alone,_with_no_background_or_free_carriers,_as_a_point_charge_in_the_film's_calculated_static_permittivity_eV": -0.16, "mean_seconds_for_one_hole_on_16_vCPUs,_with_the_last_two_starting_from_r²SCAN's_orbitals": {"the start in PBEsol": 336, "r²SCAN": 428, "LAK": 624, "HSE06": 2806}, "run_times": ["r²SCAN ground state, with core levels and field gradients, in VASP, 2 runs (180 to 181 atoms): 721 to 767 s each on 16 vCPUs (AMD EPYC).", "single points with a core hole in r²SCAN, then LAK, then HSE06, in VASP, 2 runs (181 atoms): 4,114 to 4,276 s each on 16 vCPUs (AMD EPYC).", "LAK ground state, with core levels and field gradients, in VASP (181 atoms): 644 s on 16 vCPUs (Intel Xeon).", "HSE06 ground state, with core levels and field gradients, in VASP (181 atoms): 3,076 s on 16 vCPUs (AMD EPYC)."]}